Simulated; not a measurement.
{"formula": "AgAlO2", "space_group": "I-42d", "property": "orbital make-up of the electronic states", "method": {"name": "r²SCAN, with Löwdin's projections of the states", "program": "our DFT code", "known_error": "In our tests on 61 crystals, our DFT code and VASP agreed within 0.05 eV on a centre and 1 point on a share nine times in ten, but another choice of orbitals often changes a share by 10 to 60% of itself, and typically moves a centre by 0.1 eV, or by 0.3 for an early metal's d and 0.7 for a metal's p."}, "notes": ["Our DFT code projects the states on free atoms' orbitals, made orthogonal by Löwdin's method, and our own script averages over energy, so counts and shares are approximate.", "A shell's centre is the mean energy of the middle 80% of its filled states, over all its element's atoms, and its marks are the means around their 10% and 90% points. Its count includes its share of the bonds, so a formally empty shell has one too.", "What a shell has below the lowest energy that is counted, as in the 2s bands of N, O and F, is left out, so its count can be short.", "Energies are from the valence-band top, and states are counted down to −12 eV. A shell may have gaps between its marks, so its centre is a mean and needn't be a level. Weight in a distant band can pull a mark far out, and the centre too.", "The shares of the highest filled and the lowest empty state are means over any states that are degenerate with them. Those within 0.3 eV can differ, since a flatter band nearby can outweigh that state.", "The remaining notes are on the crystal's structure and ground state.", "r²SCAN puts Cu's and Ag's filled d levels too high, so such a compound's gap is typically 0.8 to 1.5 eV too narrow, and can close."], "caution": "Some of these results are doubtful; see the notes after them.", "structure": {"cell": {"a": 4.981, "c": 8.158}, "sites": [["Ag", "4a", 0, 0, 0], ["Al", "4b", 0, 0, 0.5], ["O", "8d", 0.3572, 0.25, 0.125]], "relaxed_in": "r²SCAN", "starting_structure": "a guess, made by putting other elements into a known structure and scaling its cell"}, "values": {"filled_shells": {"Ag 4d": {"electrons_per_atom": 9.9, "centre_eV": -1.73, "lower_mark_eV": -3.5, "upper_mark_eV": -0.4}, "Al 3p": {"electrons_per_atom": 0.8, "centre_eV": -4.23, "lower_mark_eV": -5.5, "upper_mark_eV": -1.7}, "O 2p": {"electrons_per_atom": 5.2, "centre_eV": -3.28, "lower_mark_eV": -5.5, "upper_mark_eV": -0.7}}, "shares_within_0.3_eV_of_the_valence_band_top_percent": {"Ag 4d": 56, "O 2p": 41, "Al 3p": 1, "the rest": 2}, "shares_within_0.3_eV_of_the_conduction_band_bottom_percent": {"O 2p": 10, "Ag 4d": 2, "Al 3p": 1, "the rest": 87}, "shares_of_the_highest_filled_state_percent": {"Ag 4d": 54, "O 2p": 44, "Al 3p": 2, "the rest": 1}, "shares_of_the_lowest_empty_state_percent": {"O 2p": 6, "Ag 4d": 2, "the rest": 91}}, "ground_state": {"method": "r²SCAN", "program": "our DFT code", "energy_above_hull_meV_per_atom": 84, "magnetic_order": "none"}, "notes_on_the_results": {"notes": ["The rest of the states lies in shells that aren't named, such as most elements' outer s, or in no orbital, as between the atoms. At the conduction-band bottom it is so large that the named shells are a poor description. Most metals' empty p shells aren't projected on, so their neighbours' counts and shares take in part of that weight.", "The remaining notes are on the crystal's structure and ground state.", "The crystal lies 84 meV per atom above another structure of this formula, a measured one (COD 1509232) in space group P6_3/mmc."]}, "run_times": {"this_property": ["Our DFT code, r²SCAN single point with density of states (8 atoms, 6×6×6 k-mesh, 14×14×14 k-mesh for the density of states): 12 s on 16 vCPUs (AMD EPYC)."]}}